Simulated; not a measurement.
{"conductor": "RuAl (CsCl type)", "space_group": "Pm-3m (221)", "shape": "a free-standing wire along [110]", "atoms_in_the_bare_cut's_repeat": "Al18Ru18", "nominal_diameter_nm_at_r²SCAN's_lattice": 1.2, "series": ["The wires of RuAl (CsCl type) along [110]", "Conductors' bare wires of about 1.25 nm in diameter"], "about": "The ballistic conductance counts the channels that are open along the current, with the atoms at rest. It's the most that this perfect periodic structure could pass, with ideal contacts, and isn't a resistivity: a real line conducts far less once it's longer than a mean free path, and roughness can scatter its surface's states most.", "method": "Plane-wave PAW DFT in VASP, in r²SCAN, PBEsol and RPBE, at 450 eV, with the datasets Al and Ru_pv, about 11 Å of vacuum and no dipole correction. The structure is r²SCAN's, and in PBEsol and RPBE it's scaled evenly to that method's own bulk volume, without being relaxed again. The self-consistent run, which gives the work function, has a Gaussian smearing of 0.06 eV, and k-points that span 60 Å or more. In its fixed potential we took the bands and their slopes at 45 k-points in r²SCAN, on a mesh that is 3 times as fine near the Fermi level. Our own script then continued each level linearly across its cell of that mesh, found the chemical potential at 300 K, and averaged the number of open channels over the electrons' energies. The bulk's values are calculated likewise, along the same direction. The nominal diameter and cross-section are those of a cylinder that holds the conductor's atoms at the bulk's mean volume for an atom. The excess energy is at 0 K, over as much of the bulk crystal as its atoms make. 1 fΩ m² is 10⁻¹⁵ Ω m², and one quantum is 77.5 µS.", "structure_found_by": "Of the round cuts of about this diameter through the crystal, we took the one that breaks the fewest bonds for its girth and keeps near the formula, by a count of bonds and not by DFT. It keeps r²SCAN's bulk lattice along its axis, in the shortest repeat. PBEsol relaxed all its atoms, both as cut and from a shaken start with no symmetry. The shaken one ended no lower, to within 10 meV, so r²SCAN then relaxed the other. Longer repeats and other packings weren't searched, so it needn't be the lowest form, and a real wire might reconstruct or break up. r²SCAN's relaxation has 0.1 eV of smearing, and k-points that span 40 Å or more. With those it also tried a start with parallel moments and one with mixed signs. The cell is 0.260 eV lower with moments, so it was relaxed again with them, and the other methods start from those. Each method's final run also started from larger moments, whose state is taken, with no further relaxation, if it's over 3 meV lower. Another magnetic order may be lower still.", "tests": "Our sums gave free electrons' exact conductance within 1% in one, two and three dimensions, but they can miscount at a node or a small gap, usually upwards, unless the mesh there is very fine. Several metals' bulk conductances are within about 1% of those that a second code, our DFT code, gave by another method, and CoSi's and CuAl2's within 3%. A finer mesh moved most tested bulks' by at most about 1%. In six wires, of Cu, Ru, Mo, NiAl, CoSi and NbAs, a cutoff of 600 eV, 5 Å more vacuum or denser k-points in the self-consistent run moved r²SCAN's conductance by at most 1.3%, its excess energy by 0.2% and its work function by 0.09 eV (2%). Two other settings matter more. ", "lab_check": "The conductance hasn't been checked against measurements. The work functions missed our check, on 24 clean faces of ten elements, in films of 1.5 nm or more, against Derry, Kern and Worth's recommended values (as arXiv:1902.07811 quotes them). On average r²SCAN's were 0.28 eV (5.9%) off, PBEsol's 0.20 eV (4.2%) and RPBE's 0.41 eV (8.7%), mostly too low, where our mark was 5%. Their changes between faces were 38 to 43% off, against a mark of 35%, though about 89% had the right sign.", "doubts": ["Some of these results are doubtful; see the notes after them."], "results": {"r²SCAN": {"ballistic_conductance_along": {"[110]": {"in_quanta_of_2e2_over_h": 5.26, "per_area_of_the_cross_section_per_fOhm_m2": 0.36, "the_bulk's_per_fOhm_m2": 1.36, "over_the_bulk's": 0.264, "quanta_with_the_chemical_potential_shifted_by_eV": {"-0.2": 7.93, "-0.1": 6.74, "+0.1": 4.93, "+0.2": 6.08}, "percent_in_the_up_spin": 41, "conductivity_over_the_bulk's_if_all_states_had_one_lifetime": 0.145}}, "density_of_states_at_the_chemical_potential_per_eV_and_atom_of_the_conductor": 0.575, "the_bulk's_density_of_states": 0.773, "work_function_eV": 4.21, "excess_energy_eV_per_atom": 0.768, "excess_energy_per_nominal_surface_J_m2": 2.78, "moments_in_the_atoms'_spheres_muB": {"least": -1.25, "most": 1.26, "sum": 2.57}}, "PBEsol": {"lengths_scaled_by": 0.9978, "ballistic_conductance_along": {"[110]": {"in_quanta_of_2e2_over_h": 6.17, "per_area_of_the_cross_section_per_fOhm_m2": 0.424, "the_bulk's_per_fOhm_m2": 1.37, "over_the_bulk's": 0.31, "quanta_with_the_chemical_potential_shifted_by_eV": {"-0.2": 7.66, "-0.1": 6.53, "+0.1": 6.1, "+0.2": 4.94}, "percent_in_the_up_spin": 50, "conductivity_over_the_bulk's_if_all_states_had_one_lifetime": 0.0901}}, "density_of_states_at_the_chemical_potential_per_eV_and_atom_of_the_conductor": 1.03, "the_bulk's_density_of_states": 0.794, "work_function_eV": 4.35, "excess_energy_eV_per_atom": 0.805, "excess_energy_per_nominal_surface_J_m2": 2.93, "moments_in_the_atoms'_spheres_muB": {"least": -0.42, "most": 0.46, "sum": 0.96}}, "RPBE": {"lengths_scaled_by": 1.0125, "ballistic_conductance_along": {"[110]": {"in_quanta_of_2e2_over_h": 5.88, "per_area_of_the_cross_section_per_fOhm_m2": 0.393, "the_bulk's_per_fOhm_m2": 1.33, "over_the_bulk's": 0.296, "quanta_with_the_chemical_potential_shifted_by_eV": {"-0.2": 8.89, "-0.1": 6.47, "+0.1": 5.89, "+0.2": 5.02}, "percent_in_the_up_spin": 51, "conductivity_over_the_bulk's_if_all_states_had_one_lifetime": 0.0981}}, "density_of_states_at_the_chemical_potential_per_eV_and_atom_of_the_conductor": 0.97, "the_bulk's_density_of_states": 0.855, "work_function_eV": 4.14, "excess_energy_eV_per_atom": 0.676, "excess_energy_per_nominal_surface_J_m2": 2.39, "moments_in_the_atoms'_spheres_muB": {"least": -0.69, "most": 0.75, "sum": 1.74}}, "PBEsol+SOC": {"no_result": "It's magnetic in PBEsol, and we added spin–orbit coupling only where there are no moments."}}, "agreement_on_the_conductance_per_area": {"[110]": {"range_across_methods_as_percent_of_their_mean": 16, "it_is": "below the bulk's in every method"}}, "inside_the_wire": {"about": "In r²SCAN. The shares of the conductance along [110] weigh each state by its projections on the atoms' spheres, which favour d orbitals.", "a_bond_joins_atoms_of_the_ideal_cut_within_A": 3.1, "percent_of_the_bulk's_bonds_lost": 22, "mean_change_in_a_bond's_length_percent": -1.4, "widest_distance_across_between_nuclei_A": 10.9, "percent_of_atoms_that_lost_a_bond": 67, "percent_of_the_conductance_on_those": 76}, "structure_in_r²SCAN": {"repeat_A": [[4.2186, 0.0, 0.0]], "currents'_directions": {"[110]": [1.0, 0.0, 0.0]}, "atoms_A": [["Ru", 0.0, 5.578, 8.903], ["Al", 2.109, 5.574, 10.319], ["Al", 2.109, 5.575, 7.425], ["Ru", 2.109, 7.685, 8.912], ["Ru", 2.109, 3.463, 8.91], ["Al", 0.0, 7.704, 10.375], ["Al", 0.0, 3.45, 10.375], ["Ru", 0.0, 5.577, 11.817], ["Al", 0.0, 7.616, 7.471], ["Al", 0.0, 3.537, 7.473], ["Ru", 0.0, 5.575, 5.859], ["Ru", 2.109, 7.639, 11.804], ["Ru", 2.109, 3.508, 11.8], ["Ru", 2.109, 7.771, 5.918], ["Ru", 2.109, 3.378, 5.918], ["Al", 2.109, 5.573, 13.143], ["Ru", 0.0, 9.807, 8.897], ["Ru", 0.0, 1.344, 8.896], ["Al", 2.109, 9.788, 10.4], ["Al", 2.109, 1.362, 10.399], ["Al", 2.109, 9.762, 7.516], ["Al", 2.109, 1.385, 7.514], ["Al", 0.0, 7.698, 13.25], ["Al", 0.0, 3.452, 13.247], ["Al", 2.109, 5.577, 4.699], ["Ru", 0.0, 9.8, 11.893], ["Ru", 0.0, 1.35, 11.893], ["Al", 0.0, 7.794, 4.713], ["Al", 0.0, 3.355, 4.713], ["Ru", 0.0, 9.828, 6.211], ["Ru", 0.0, 1.318, 6.209], ["Ru", 0.0, 5.57, 14.654], ["Al", 2.109, 9.552, 13.305], ["Al", 2.109, 1.602, 13.309], ["Ru", 2.109, 7.395, 14.74], ["Ru", 2.109, 3.76, 14.744]], "their_moments_muB": [0.02, 0.0, 0.0, -0.1, 0.17, 0.0, 0.0, 0.19, 0.02, -0.02, -0.01, 0.08, 0.11, -0.22, 0.25, -0.02, -0.66, 0.65, 0.02, -0.02, 0.02, -0.02, -0.01, -0.02, 0.0, -0.11, 0.03, 0.01, -0.01, -1.22, 1.25, 1.09, 0.0, -0.01, 0.61, 0.48]}, "notes_on_the_results": {"doubts": ["It has moments in r²SCAN, unlike the bulk in these runs. r²SCAN tends to overestimate a metal's moments, so they may be too large or spurious.", "The methods differ by over half on the largest moment, which is part of their spread."]}, "run_times": ["r²SCAN relaxation of a bulk crystal, in VASP (2 atoms): 20 s on 16 vCPUs (AMD EPYC).", "r²SCAN bands of a bulk crystal, in VASP (2 atoms): 431 s on 16 vCPUs (Intel Xeon).", "PBEsol relaxation of a bulk crystal, in VASP, 2 runs (2 atoms): 6 to 12 s each on 16 vCPUs (AMD EPYC, Intel Xeon).", "PBEsol bands of a bulk crystal, in VASP (2 atoms): 132 s on 16 vCPUs (Intel Xeon).", "RPBE relaxation of a bulk crystal, in VASP, 2 runs (2 atoms): 7 to 16 s each on 16 vCPUs (AMD EPYC).", "RPBE bands of a bulk crystal, in VASP (2 atoms): 176 s on 16 vCPUs (Intel Xeon).", "PBEsol bands with spin–orbit coupling of a bulk crystal, in VASP (2 atoms): 924 s on 16 vCPUs (AMD EPYC).", "PBEsol relaxation of a wire, in VASP, 2 runs (36 atoms): 803 to 938 s each on 32 vCPUs (AMD EPYC).", "r²SCAN relaxation of a wire, in VASP, 2 runs (36 atoms): 1,232 to 2,581 s each on 32 vCPUs (AMD EPYC).", "r²SCAN single point of a wire, in VASP, 3 runs (36 atoms): 954 to 1,618 s each on 32 vCPUs (AMD EPYC).", "r²SCAN bands of a wire, in VASP (36 atoms): 9,102 s on 32 vCPUs (AMD EPYC).", "r²SCAN single point of a bulk crystal, in VASP (2 atoms): 220 s on 16 vCPUs (AMD EPYC).", "PBEsol bands of a wire, in VASP (36 atoms): 2,561 s on 32 vCPUs (Intel Xeon).", "PBEsol single point of a wire, in VASP (36 atoms): 683 s on 32 vCPUs (AMD EPYC).", "PBEsol single point of a bulk crystal, in VASP (2 atoms): 64 s on 16 vCPUs (AMD EPYC).", "RPBE bands of a wire, in VASP (36 atoms): 3,357 s on 32 vCPUs (AMD EPYC).", "RPBE single point of a wire, in VASP (36 atoms): 894 s on 32 vCPUs (AMD EPYC).", "RPBE single point of a bulk crystal, in VASP (2 atoms): 84 s on 16 vCPUs (AMD EPYC)."]}